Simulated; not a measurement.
{"formula": "CrSb2", "space_group": "Pnnm", "property": "relaxed structure and ground state", "method": {"name": "vdW-DF3-opt2", "program": "VASP 6.6.1", "in_general": "The crystal is relaxed with density functional theory in VASP, a plane-wave PAW code, using vdW-DF3-opt2, a nonlocal van der Waals functional, with spin. DFT starts from a learned potential's guess (PET-MAD or PET-OMat) where that lies near the starting structure, and from the starting structure too where the guess goes far. A few collinear magnetic orders are tried wherever a moment survives, and the relaxation keeps the starting symmetry unless such an order lowers it. All this is at 0 K, for perfectly ordered crystals, without zero-point energy, spin–orbit coupling or a Hubbard U. VASP gives the energies, forces and stresses, and our own optimiser moves the atoms and the cell, with the stress corrected for the finite cutoff.", "caveats": ["This functional's exchange is a GGA's, which makes a magnetic insulator's gap far too narrow, or closes it. In our test rev-vdW-DF2 gave NiCl₂ 1.0 eV, where HSE06 gave 4.2."]}, "notes": ["This functional's exchange is a GGA's, which makes a magnetic insulator's gap far too narrow, or closes it. In our test rev-vdW-DF2 gave NiCl₂ 1.0 eV, where HSE06 gave 4.2."], "structure": {"cell": {"a": 6.002, "b": 6.859, "c": 3.293}, "sites": [["Cr", "2a", 0, 0, 0], ["Sb", "4g", 0.1828, 0.3622, 0]], "relaxed_in": "vdW-DF3-opt2", "starting_structure": "a measured one from the Crystallography Open Database", "before_relaxation": {"space_group": "Pnnm", "cell": {"a": 6.027, "b": 6.874, "c": 3.272}, "sites": [["Cr", "2a", 0, 0, 0], ["Sb", "4g", 0.1764, 0.3638, 0]]}}, "values": {"volume_Å3_per_atom": 22.6, "density_g_per_cm3": 7.24, "formation_energy_eV_per_atom": 0.074, "band_gap_eV": 0.0, "magnetic_order": "antiferromagnetic", "net_spin_moment_μB_per_formula_unit": 0.0, "largest_atomic_spin_moment_μB": 2.54}, "measured": ["Measured at an unlisted temperature: a = 6.027 Å, b = 6.874 Å and c = 3.272 Å (Acta Chemica Scandinavica A 33, 469, 1979; COD 9012573). The relaxed volume is the same. In the measured cell, the relaxed fractional coordinates put every atom within 0.04 Å of its measured place."], "notes_on_the_results": {"notes": ["Relaxed CrSb₂: space group Pnnm, 6 atoms in the primitive cell, 22.60 Å³ per atom, 7.24 g/cm³", "Neighbours: Cr has 6 Sb (4 at 2.69 and 2 at 2.72 Å) and 2 Cr at 3.29 Å. Sb has 3 Cr (2 at 2.69 and 1 at 2.72 Å) and 1 Sb at 2.90 Å.", "Formation energy: 0.074 eV per atom, from antiferromagnetic bcc Cr (space group Im-3m) and rhombohedral Sb (space group R-3m).", "Magnetism: antiferromagnetic, with no net moment. Spins are opposed in all of the Cr–Cr pairs at 3.29 Å. The spins form alternating (011) layers, 3.0 Å apart. The moments within atomic spheres, whose radii are about 0.4 of each atom's shortest bond and so grow with it, are Cr ±2.54, Sb ±0.04 μB.", "This is the lowest state found from 20 collinear starts. On one structure close to the final one, rougher runs with fewer k-points give the states these energies in meV per Cr, by the share of Cr–Cr pairs that are opposed: this order (all at 3.29 Å, half at 4.85 Å, none at 6.00 Å and all at 6.85 Å), −175; all at 3.29 Å, half at 4.85 Å, none at 6.00 Å and 2/3 at 6.85 Å, −169; all at 3.29 Å, half at 4.85 Å, all at 6.00 Å and none at 6.85 Å, −169; half at 3.29 Å, 3/4 at 4.85 Å, half at 6.00 Å and 1/3 at 6.85 Å, −74; parallel, 0. With each relaxed and with the full k-points, this state lies 163 meV per Cr below parallel spins. The list leaves out further states, from +25 up.", "This order strains the crystal by up to 0.5% and shifts atoms by up to 0.01 Å, which is averaged out in the structure above.", "Band gap (vdW-DF3-opt2): none, or under 0.05 eV, as the valence and conduction bands touch or nearly do. The density of states at the Fermi level, averaged over about 0.1 eV, is 0.07 per eV per atom."]}, "run_times": {"this_calculation": ["VASP, vdW-DF3-opt2 single point, 28 runs: from 59 s (6 atoms, 168 k-points, light settings) to 7.0 min (12 atoms, 90 k-points, spin-polarised, light settings) on 16 vCPUs, summing to 88 min.", "VASP, vdW-DF3-opt2 single point, 6 runs (24 atoms, spin-polarised): from 5.6 min (48 k-points, light settings) to 61 min (48 k-points) on 32 vCPUs, summing to 2.3 h.", "The learned potential PET-OMat, finite-difference Hessian to precondition DFT's relaxation, 3 runs: from 9 s (6 atoms) to 10 s (24 atoms) on 4 vCPUs (Intel Xeon), summing to 28 s.", "VASP, vdW-DF3-opt2 relaxation, 2 runs (spin-polarised): 3.0 min (6 atoms, 144 k-points, 4 steps) and 23 min (12 atoms, 96 k-points, 5 steps) on 16 vCPUs.", "VASP, vdW-DF3-opt2 relaxation (24 atoms, 24 k-points, spin-polarised, 5 steps): 73 min on 32 vCPUs (Intel Xeon).", "VASP, vdW-DF3-opt2 single point with band energies (12 atoms, 96 k-points, bands at 275 k-points, spin-polarised): 62 min on 16 vCPUs (AMD EPYC).", "Together these used 159 vCPU-hours."]}}